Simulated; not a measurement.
{"property": "formation energy and charge levels of a defect in a 2D semiconductor or insulator", "host": "monolayer antimonene (buckled honeycomb)", "formula": "Sb", "defect": "an adatom of Hf", "symbol": "Hf_ad", "series": ["Adatoms on monolayer antimonene, with what is put in changing", "Monolayers with Hf as an adatom, with the host changing"], "method": "Plane-wave PAW DFT in our DFT code, on a free-standing monolayer that repeats only in its plane, with no symmetry and no vibrations. r²SCAN+rVV10 made 111 rough relaxations in a cell of 24 sites at one k-point, from different sites, remade bonds, random moves and net spins, and from the lowest neutral shapes among 120 relaxations in a learned potential. The search had no starts from the learned potential PET-MAD. In 3,051 other cases its starts gave a neutral form over 0.1 eV (4% of a typical gap) below the other first starts' in 1.0%, and such a form of another defect in 2.4%. That test covered only neutral states. r²SCAN+rVV10 relaxed the lowest few at each charge in the main cell of 72 sites at Γ, and HSE06, which has no dispersion here, relaxed the lowest few of those, and each charge's shape at the next. r²SCAN+rVV10 also tried HSE06's lowest. rev-vdW-DF2 relaxed only r²SCAN+rVV10's lowest, or failing that HSE06's. Each of these three functionals has its own lattice, which is held. Forces were brought under 0.025 eV/Å. The charges from −2 to +2 were tried. The screened hybrid is a single point on HSE06's structure. It is r²SCAN with a share of exact exchange that follows the sheet's calculated screening, from 7% at short range to 100% at long range. Spin–orbit coupling is only in the values that name it, which are single points with any moment along the normal. Each listed charge's lowest state in the main cell was tested by our DFT code's search for lower electronic states. A charged cell is corrected to a lone defect by our own form of the dielectric-slab correction (after Komsa and others, Phys. Rev. X 4, 031044), with r²SCAN+rVV10's static polarisabilities and the far atoms' potentials. The large cell has 162 sites.", "lab_check_and_known_error": "This kind missed its lab check for levels, sites and ionisation energies, and passed it for the type of doping. The levels were measured by tunnelling in Mo and W dichalcogenides on substrates, while these sheets are free, and are themselves uncertain by 0.1 to 0.35 eV. With spin–orbit shifts added, HSE06's one-electron levels missed 21 measured depths by 0.30 eV on average (14% of the gap, against a mark of 10%), mostly by being shallower, and ordered 87% of clearly different pairs rightly. Its charge transition levels missed 12 by 0.29 eV (15%), the screened hybrid's by 0.27 (14%), and both ordered only 55% rightly. HSE06 had the measured type of doping in 24 of 26 cases, and the site, shape or spin in 10 of 14, some of them measured on thicker crystals, and two hosts' ionisation energies missed by 3% on average. Before doubtful measurements were set aside those were 25 of 29, 10 of 15 and, for three hosts, 6%. No formation energy was checked against a measurement. In r²SCAN+rVV10, and mostly in Mo and W dichalcogenides, a cell about twice as large moved formation energies and levels by 0.02 eV on average (under 1% of the mean energy or gap), though a shallow carrier's can move by 0.2. In that functional VASP repeated 49 formation energies to 0.02 eV on average (0.7% of their mean size), and 99 levels to under 0.01 eV (0.3% of the gap). In 59 cases from across this kind, a search with three times the starts found an HSE06 state that was over 0.1 eV lower (4% of a typical gap) at 10 of 195 charges, by up to 0.85 eV, though at none in a Mo or W dichalcogenide.", "definitions": "A defect counts as named while its guests stay near their sites and no other atom leaves its own by most of a bond. Other defects of the same atoms, such as swaps, weren't searched in full. Charge transition levels are thermodynamic, between the lowest shapes and spins found at each charge, and include the weakly screened energy of charging a sheet in vacuum. Of the band gaps, only the screened hybrid's and G₀W₀'s have that energy too, so a level just beyond another method's edge (a negative depth) can be inside a free sheet's gap. The screened hybrid's depths can be a few tenths of an eV too large, as its gap is mostly wider than G₀W₀'s and lacks spin–orbit coupling. A substrate or a dielectric would narrow the gap, and make donors and acceptors shallower. A carrier spreads over the cell if its mean weight on the outer half of the atoms is over 60% of that on all. A charge that is only such a carrier isn't counted, and a method that doesn't hold a charge has no value for its levels. A defect that is positive at mid-gap acts as a donor, and one that is negative as an acceptor, while a neutral one may still be a deep trap. There two charges are given where a level lies within 0.1 eV, and a neutral defect's spread carrier counts as given up. The screening length is 2π times the in-plane polarisability. One-electron levels are Kohn–Sham eigenvalues above that method's valence band, aligned by the far atoms with no charge correction. They're among the ten bands on either side of the last filled one, less those that spread over the cell. Without spin or spin–orbit coupling each holds two electrons. HSE06's solid reservoirs have r²SCAN+rVV10's cells, which are scaled to its own minimum unless they hold layers, chains or molecules. In a limit that is rich in one of the host's elements, the monolayer sets the other's, and no further compound is considered. A method in which the monolayer is unstable against its elements has no such limits. Heights count from the bent sheet, and nearest atoms are in Å from the defect's middle, with z along the normal. Moments are Hirshfeld's. A small v is a vacancy.", "notes": ["Hf_ad(+1) bends or strains the whole cell, so its energy depends on the cell's size.", "Hf_ad(-1) bends or strains the whole cell, so its energy depends on the cell's size.", "In HSE06 the level to the charge +2 lies well inside the valence band, and isn't listed."], "host_values": {"lattice_constants_Å": {"HSE06": [4.08], "r²SCAN+rVV10": [4.071], "rev-vdW-DF2": [4.098]}, "bonds_in_HSE06_Å": {"Sb–Sb": [2.85]}, "band_gap_eV": {"HSE06": 1.8, "screened hybrid": 2.53, "r²SCAN+rVV10": 1.5, "rev-vdW-DF2": 1.22, "r²SCAN+rVV10 with spin–orbit coupling": 1.23, "G₀W₀ from r²SCAN, on HSE06's structure": 2.48}, "valence_band_from_the_vacuum_eV": {"HSE06": -5.24, "screened hybrid": -5.63, "r²SCAN+rVV10": -5.07, "rev-vdW-DF2": -4.96, "r²SCAN+rVV10 with spin–orbit coupling": -4.8}, "static_screening_length_in_r²SCAN+rVV10_Å": 31.1}, "states": [{"charge": 1, "method": "HSE06", "net_spin_μB": 1, "structure": "One Sb lies 1.53 Å outwards and 1.03 Å sideways from a site of Sb, with 1 Hf at 2.81 Å and 2 Sb at 2.88 and 3.01 Å. From it, that site's other neighbours are 2 Sb at 4.54 and 5.17 Å. One Hf lies 0.59 Å inwards and 0.99 Å sideways from a site of Sb, with 7 Sb at 2.81 (×2), 2.86, 3.02, 3.05, 3.11 and 3.51 Å. The sheet bends by 0.7 Å across the cell.", "largest_moments_μB": ["Sb 0.49", "Sb 0.17"], "Bader_charges_e": ["Sb -0.32", "Hf +1.53"], "charge_correction_eV": 0.6, "nearest_atoms": ["Sb 0.44 0.70 -2.07", "Hf -0.44 -0.70 0.20", "Sb 2.22 0.73 0.21", "Sb -1.75 1.13 1.89", "Sb 0.72 -2.89 1.64", "Sb -1.30 2.62 -0.53", "Sb -3.48 -0.40 0.11", "Sb -1.56 -3.60 -0.03", "Sb 2.65 3.39 -0.73", "Sb 2.34 -3.74 -0.56", "Sb 4.59 -0.41 -0.93", "Sb -3.71 -2.77 1.67"], "next_states_found": [{"higher_by_eV": {"HSE06": 0.15}, "net_spin_μB": 1, "structure": "One Sb lies 1.30 Å outwards and 0.44 Å sideways from a site of Sb, with 1 Hf at 2.83 Å and 2 Sb at 2.94 Å. One Sb lies 1.30 Å outwards and 0.43 Å sideways from a site of Sb, with 1 Hf at 2.82 Å and 2 Sb at 2.94 Å. One Hf lies 0.80 Å inwards and 1.18 Å sideways from a site of Sb, with 6 Sb at 2.83 (×2) and 2.90 (×4) Å. Those two sites are 2.85 Å apart. The sheet bends by 0.6 Å across the cell."}]}, {"charge": 0, "method": "HSE06", "net_spin_μB": 0, "structure": "One Sb lies 1.66 Å outwards and 0.37 Å sideways from a site of Sb, with 1 Hf at 2.72 Å and 1 Sb at 2.83 Å. From it, that site's other neighbours are 2 Sb at 4.82 and 4.84 Å. One Hf lies 0.56 Å inwards and 1.00 Å sideways from a site of Sb, with 6 Sb at 2.72, 2.87 (×2), 2.95 and 3.10 (×2) Å. The sheet bends by 0.6 Å across the cell.", "Bader_charges_e": ["Sb -0.52", "Hf +1.50"], "nearest_atoms": ["Sb 0.59 0.36 -2.28", "Hf -0.59 -0.36 0.07", "Sb 1.97 1.11 0.07", "Sb -1.92 1.64 1.63", "Sb 0.49 -2.53 1.60", "Sb -3.65 0.07 -0.11", "Sb -1.74 -3.23 -0.12", "Sb -1.78 3.46 -0.56", "Sb 2.14 -3.32 -0.58", "Sb -3.85 -2.26 1.54", "Sb 2.31 3.76 -0.91", "Sb 4.43 0.07 -0.92"], "next_states_found": [{"higher_by_eV": {"HSE06": 0.29}, "net_spin_μB": 2, "structure": "One Sb lies 1.36 Å outwards and 0.97 Å sideways from a site of Sb, with 1 Hf at 2.80 Å and 2 Sb at 2.92 and 2.96 Å. From it, that site's other neighbours are 2 Sb at 4.50 and 5.09 Å. One Hf lies 0.74 Å inwards and 1.03 Å sideways from a site of Sb, with 7 Sb at 2.80 (×2), 2.86, 3.09, 3.13 (×2) and 3.51 Å. Of the host's atoms, these have drawn apart: Sb–Sb from 2.85 to 3.40 Å. The sheet bends by 0.5 Å across the cell."}]}, {"charge": -1, "method": "HSE06", "net_spin_μB": 1, "structure": "One Sb lies 1.43 Å outwards and 0.66 Å sideways from a site of Sb, with 1 Hf at 2.73 Å and 1 Sb at 2.87 Å. From it, that site's other neighbours are 2 Sb at 4.64 and 4.90 Å. One Hf lies 0.70 Å inwards and 1.04 Å sideways from a site of Sb, with 6 Sb at 2.73, 2.84, 2.87, 3.06 (×2) and 3.12 Å. The sheet bends by 0.6 Å across the cell.", "largest_moments_μB": ["Hf 0.31", "Sb 0.14", "Sb 0.14", "Sb 0.07", "Sb 0.07"], "Bader_charges_e": ["Sb -0.57", "Hf +1.43"], "charge_correction_eV": 0.61, "nearest_atoms": ["Sb 0.57 0.53 -2.02", "Hf -0.57 -0.53 0.23", "Sb 2.12 0.92 0.36", "Sb -2.02 1.39 1.74", "Sb 0.51 -2.82 1.56", "Sb -3.59 -0.17 -0.20", "Sb -1.66 -3.40 -0.31", "Sb 2.43 3.47 -0.84", "Sb -1.68 3.13 -0.48", "Sb 2.24 -3.53 -0.57", "Sb -3.78 -2.52 1.38", "Sb 4.48 -0.14 -0.86"], "next_states_found": [{"higher_by_eV": {"HSE06": 0.05}, "net_spin_μB": 1, "structure": "One Sb lies 1.28 Å outwards and 0.89 Å sideways from a site of Sb, with 1 Hf at 2.77 Å and 1 Sb at 2.84 Å. From it, that site's other neighbours are 1 Sb at 4.62 Å. One Sb lies 1.27 Å outwards and 0.92 Å sideways from a site of Sb, with 1 Hf at 2.77 Å and 1 Sb at 2.85 Å. From it, that site's other neighbours are 1 Sb at 4.63 Å. One Hf lies 0.80 Å inwards and 1.33 Å sideways from a site of Sb, with 8 Sb at 2.77 (×2), 2.97 (×2), 3.26 (×2) and 3.74 (×2) Å. Those two sites are 2.84 Å apart. The sheet bends by 0.2 Å across the cell."}]}, {"charge": -2, "method": "HSE06", "net_spin_μB": 0, "structure": "One Sb lies 1.25 Å outwards and 0.96 Å sideways from a site of Sb, with 1 Hf at 2.76 Å and 1 Sb at 2.87 Å. From it, that site's other neighbours are 1 Sb at 4.62 Å. One Sb lies 1.24 Å outwards and 0.98 Å sideways from a site of Sb, with 1 Hf at 2.76 Å and 1 Sb at 2.87 Å. From it, that site's other neighbours are 1 Sb at 4.63 Å. One Hf lies 0.80 Å inwards and 1.31 Å sideways from a site of Sb, with 6 Sb at 2.76 (×2), 2.98 (×2) and 3.21 (×2) Å. Those two sites are 2.85 Å apart. The sheet bends by 0.4 Å across the cell.", "Bader_charges_e": ["Sb -0.61", "Sb -0.60", "Hf +1.49"], "charge_correction_eV": 2.48, "nearest_atoms": ["Sb 0.68 1.01 -2.07", "Sb 0.70 -1.01 2.05", "Hf -0.84 0.00 0.00", "Sb 1.49 2.16 0.43", "Sb 1.48 -2.17 -0.45", "Sb -2.43 -2.26 -1.12", "Sb -2.42 2.26 1.12", "Sb 3.85 -1.20 0.74", "Sb 3.85 1.20 -0.78", "Sb -4.35 1.23 -0.70", "Sb -4.34 -1.24 0.71", "Sb -2.23 4.42 -0.71", "Sb -2.23 -4.43 0.71", "Sb 1.79 4.71 -1.01", "Sb 1.80 -4.72 0.99"], "next_states_found": [{"higher_by_eV": {"HSE06": 0.26}, "net_spin_μB": 0, "structure": "One Sb lies 1.36 Å outwards and 0.74 Å sideways from a site of Sb, with 1 Hf at 2.74 Å and 1 Sb at 2.87 Å. From it, that site's other neighbours are 2 Sb at 4.62 and 4.92 Å. One Hf lies 0.78 Å inwards and 1.02 Å sideways from a site of Sb, with 6 Sb at 2.74, 2.83, 2.87, 3.04 (×2) and 3.08 Å. The sheet bends by 0.7 Å across the cell."}]}], "lowest_neutral_shapes_of_the_search": [{"method": "r²SCAN+rVV10, roughly, in the small cell", "above_the_lowest_eV": 0.0, "net_spin_μB": 0, "structure": "One Sb lies 1.60 Å outwards and 0.48 Å sideways from a site of Sb, with 1 Hf at 2.72 Å and 1 Sb at 2.85 Å. From it, that site's other neighbours are 2 Sb at 4.72 and 4.85 Å. One Hf lies 0.55 Å inwards and 1.08 Å sideways from a site of Sb, with 6 Sb at 2.72, 2.84, 2.86, 3.01, 3.05 and 3.07 Å. The sheet bends by 0.2 Å across the cell."}, {"method": "r²SCAN+rVV10, roughly, in the small cell", "above_the_lowest_eV": 0.18, "net_spin_μB": 0, "structure": "One Sb lies 1.13 Å outwards and 0.66 Å sideways from a site of Sb, with 1 Hf at 2.79 Å and 2 Sb at 2.95 Å. One Sb lies 1.14 Å outwards and 0.65 Å sideways from a site of Sb, with 1 Hf at 2.79 Å and 2 Sb at 2.95 Å. One Hf lies 0.81 Å inwards and 1.17 Å sideways from a site of Sb, with 6 Sb at 2.79 (×2) and 2.91 (×4) Å. Those two sites are 2.86 Å apart. The sheet bends by 0.3 Å across the cell."}, {"method": "r²SCAN+rVV10, roughly, in the small cell", "above_the_lowest_eV": 0.33, "net_spin_μB": 2, "structure": "One Sb lies 1.40 Å outwards and 1.05 Å sideways from a site of Sb, with 1 Hf at 2.79 Å and 2 Sb at 2.93 and 3.06 Å. From it, that site's other neighbours are 2 Sb at 4.50 and 5.07 Å. One Hf lies 0.70 Å inwards and 1.07 Å sideways from a site of Sb, with 7 Sb at 2.79 (×2), 2.86, 3.04, 3.11, 3.14 and 3.56 Å. The sheet bends by 0.3 Å across the cell."}, {"method": "r²SCAN+rVV10, roughly, in the small cell", "above_the_lowest_eV": 0.8, "net_spin_μB": 0, "structure": "One Hf lies 0.19 Å from the sheet's middle plane, in a hollow, with 6 Sb at 2.79 (×2), 2.91 (×2), 2.95 and 2.98 Å. Of the host's atoms, these have drawn apart: Sb–Sb from 2.86 to 4.43 Å and Sb–Sb from 2.86 to 4.60 Å. The sheet bends by 0.2 Å across the cell."}], "run_times": ["r²SCAN+rVV10 single point in our DFT code (24 atoms): 11 s on 4 vCPUs (AMD EPYC).", "r²SCAN+rVV10 rough relaxations of the search, up to eight in turn, in our DFT code, 20 runs (25 atoms): 55 to 5,821 s each on 4 vCPUs (AMD EPYC 9755).", "relaxations with a learned potential, and not DFT (25 atoms): 17 s on one shared H100.", "r²SCAN+rVV10 single point in our DFT code, 7 runs (72 to 73 atoms): 31 to 208 s each on 16 vCPUs (AMD EPYC, AMD EPYC 9755).", "r²SCAN+rVV10 relaxation in our DFT code, 13 runs (73 atoms): 159 to 623 s each on 16 vCPUs (AMD EPYC 9755, Intel Xeon 6975P-C).", "HSE06 single point in our DFT code (72 atoms): 15 s on one H200.", "HSE06 relaxation in our DFT code, 18 runs (73 atoms): 13 to 38 s each on one H100.", "HSE06 search for a lower electronic state in our DFT code, 6 runs (73 atoms): 31 to 41 s each on one H100.", "r²SCAN+rVV10 search for a lower electronic state in our DFT code, 6 runs (73 atoms): 249 to 569 s each on 16 vCPUs (AMD EPYC 9755, Intel Xeon 6975P-C).", "screened hybrid single point in our DFT code (72 atoms): 30 s on one H200.", "screened hybrid single point with a search for a lower electronic state in our DFT code, 5 runs (73 atoms): 46 to 112 s each on one H100.", "rev-vdW-DF2 single point in our DFT code (72 atoms): 29 s on 16 vCPUs (AMD EPYC).", "rev-vdW-DF2 relaxation with a search for a lower electronic state in our DFT code, 5 runs (73 atoms): 207 to 803 s each on 16 vCPUs (AMD EPYC 9755, Intel Xeon 6975P-C).", "r²SCAN+rVV10 spin–orbit single point in our DFT code (72 atoms): 15 s on one H200.", "r²SCAN+rVV10 spin–orbit single point with a search for a lower electronic state in our DFT code, 5 runs (73 atoms): 16 to 31 s each on one H100.", "r²SCAN+rVV10 single point in our DFT code (162 atoms): 12 s on one H200.", "r²SCAN+rVV10 relaxation in our DFT code, 5 runs (163 atoms): 26 to 58 s each on one H100."]}